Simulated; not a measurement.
{"material": "amorphous Ta₂Ti₂O₉ on monolayer MoS₂", "family": "amorphous insulators on monolayer channels", "design": {"channel": "MoS2", "host": "Ta", "guest": "Ti", "share": 0.5, "nitrogen": 0}, "what": "one cell of amorphous Ta₂Ti₂O₉", "formula": "Ta16Ti16O72", "method": "Quenched from the melt with the learned potential PET-MAD, which also gave the vibrations, and relaxed with its cell in r²SCAN (our DFT code). The gap with vibrations is from one snapshot, so its difference from the gap at rest is noisy. A gap is at Γ. It passes over one filled level for every 20 anions, and up to as many empty ones that are spread over fewer than ten atoms. The optical permittivity is from r²SCAN in VASP.", "check_against_measurements": {"summary": "This method failed its check, against 20 barriers for holes by photoemission on MoS₂ and WS₂ of one or more layers. A change of insulator was 1.31 eV off (root mean square), where 0.5 was allowed and predicting no change gives 1.28. The values were 1.0 eV off, and the worst, one each of TiO₂ and ZnO, 2.5 eV. Three changes of channel on silica were 0.95 eV off, against 0.57. Six conduction edges by internal photoemission were from 0.4 eV too low to 1.4 eV too high. These figures are from before hydrogen was tethered to the anions in the melt. The channel's gap, which the barrier for electrons subtracts, is unchecked, as are the density, the permittivity and the bonds.", "properties": {}}, "caveats": ["By our own rule, a cell is partly crystallised if its cations' strongest Bragg peak is over half a perfect crystal's. Glassy ones have 0.15 to 0.4 of it, and some lie between.", "The hybrid's gaps of these glasses can miss those of real films by about 2 eV either way. Silica's is 9.9 eV against a measured 8.9 (Afanas'ev and Stesmans, 2000)."], "quench_ps": 14.7, "partly_crystallised": false, "density_g_cm3": 5.149, "optical_permittivity_zz": 4.08, "gap_ev": {"r2scan": 3.602, "hse06": 4.782, "dielectric_dependent_pbe0": 5.504, "dielectric_dependent_pbe0_with_vibrations": 5.195}, "cations": {"Ta": {"anions_around": 5.312, "median_bond_angstrom": 1.93}, "Ti": {"anions_around": 4.875, "median_bond_angstrom": 1.857}}, "largest_force_left_ev_angstrom": 0.04, "structure_from_learned_potential": {"lattice_angstrom": [[11.585, 0.0, 0.0], [0.0, 11.585, 0.0], [0.0, 0.0, 11.585]], "sites_fractional": [["O", 0.4455, 0.178, 0.3101], ["O", 0.9883, 0.4085, 0.0673], ["O", 0.5814, 0.56, 0.9682], ["O", 0.6987, 0.1827, 0.4087], ["O", 0.6803, 0.628, 0.2998], ["O", 0.8249, 0.2178, 0.1886], ["O", 0.4635, 0.3606, 0.0298], ["O", 0.78, 0.4449, 0.938], ["Ti", 0.4683, 0.673, 0.0441], ["O", 0.4018, 0.1793, 0.8503], ["Ti", 0.166, 0.7711, 0.6078], ["O", 0.9562, 0.9885, 0.4353], ["O", 0.0778, 0.2033, 0.228], ["Ti", 0.0697, 0.0793, 0.3397], ["Ti", 0.4581, 0.2817, 0.1727], ["O", 0.7968, 0.816, 0.2128], ["Ta", 0.9097, 0.9037, 0.5622], ["O", 0.5343, 0.3275, 0.4819], ["O", 0.2041, 0.3406, 0.6491], ["O", 0.3207, 0.4294, 0.4832], ["Ta", 0.0816, 0.275, 0.0861], ["Ta", 0.1657, 0.195, 0.5951], ["Ti", 0.8258, 0.9108, 0.8677], ["O", 0.8356, 0.5576, 0.1682], ["O", 0.882, 0.9625, 0.7152], ["O", 0.6801, 0.572, 0.7554], ["Ta", 0.0919, 0.6886, 0.3087], ["O", 0.2122, 0.0262, 0.3556], ["O", 0.7281, 0.9136, 0.5394], ["O", 0.8628, 0.2852, 0.7921], ["Ta", 0.3058, 0.1023, 0.9789], ["O", 0.2186, 0.3622, 0.1068], ["O", 0.5344, 0.1582, 0.6452], ["O", 0.8262, 0.7504, 0.7998], ["O", 0.9446, 0.6274, 0.3664], ["O", 0.2019, 0.5739, 0.0371], ["Ta", 0.7767, 0.4155, 0.7603], ["O", 0.9029, 0.7406, 0.5774], ["O", 0.231, 0.7568, 0.8872], ["Ta", 0.596, 0.6187, 0.6085], ["O", 0.5337, 0.737, 0.5059], ["O", 0.3052, 0.8077, 0.6799], ["O", 0.8023, 0.4047, 0.3589], ["Ti", 0.889, 0.5273, 0.0255], ["Ti", 0.3762, 0.0493, 0.3738], ["Ta", 0.2956, 0.488, 0.6333], ["Ta", 0.6647, 0.7012, 0.8726], ["O", 0.6798, 0.2435, 0.0039], ["O", 0.1694, 0.5489, 0.2799], ["O", 0.0377, 0.1527, 0.6903], ["Ti", 0.8849, 0.1361, 0.7363], ["O", 0.5037, 0.9367, 0.7158], ["Ti", 0.8014, 0.5604, 0.3703], ["Ti", 0.3936, 0.3105, 0.4143], ["O", 0.01, 0.7496, 0.1744], ["O", 0.2336, 0.9882, 0.0707], ["O", 0.7811, 0.1475, 0.624], ["O", 0.4759, 0.981, 0.486], ["O", 0.6248, 0.7593, 0.6942], ["O", 0.2172, 0.6092, 0.5822], ["O", 0.0084, 0.9893, 0.2137], ["O", 0.4048, 0.9482, 0.2607], ["Ti", 0.7323, 0.2846, 0.2914], ["Ta", 0.9232, 0.8836, 0.1346], ["O", 0.3475, 0.9759, 0.8636], ["O", 0.8976, 0.5112, 0.7064], ["O", 0.18, 0.1981, 0.9674], ["O", 0.3112, 0.1933, 0.4823], ["O", 0.9641, 0.1835, 0.004], ["Ta", 0.4166, 0.079, 0.7281], ["O", 0.4571, 0.5361, 0.6439], ["O", 0.5881, 0.7425, 0.1062], ["O", 0.8098, 0.0761, 0.874], ["O", 0.3764, 0.8033, 0.046], ["O", 0.7955, 0.0015, 0.0898], ["O", 0.2175, 0.7779, 0.2377], ["O", 0.9406, 0.878, 0.9696], ["Ti", 0.9272, 0.6647, 0.7162], ["O", 0.4066, 0.1503, 0.0898], ["O", 0.0783, 0.1897, 0.4614], ["Ta", 0.6076, 0.3903, 0.9656], ["O", 0.6101, 0.3644, 0.8114], ["Ti", 0.2692, 0.4969, 0.1689], ["O", 0.9905, 0.5969, 0.9142], ["O", 0.2401, 0.5157, 0.7971], ["O", 0.3713, 0.3797, 0.2623], ["O", 0.4027, 0.5785, 0.1473], ["O", 0.7739, 0.667, 0.9952], ["Ti", 0.3033, 0.878, 0.1619], ["Ta", 0.5748, 0.881, 0.5719], ["Ti", 0.3607, 0.8193, 0.8282], ["Ta", 0.8109, 0.1497, 0.0365], ["O", 0.0697, 0.8948, 0.6138], ["Ta", 0.6505, 0.233, 0.5549], ["O", 0.7156, 0.5751, 0.5143], ["O", 0.2714, 0.0803, 0.6611], ["O", 0.4883, 0.7249, 0.8717], ["O", 0.6058, 0.3256, 0.208], ["O", 0.722, 0.3665, 0.6142], ["Ta", 0.154, 0.6142, 0.8915], ["O", 0.6807, 0.8647, 0.9022], ["Ti", 0.7257, 0.6881, 0.1626], ["O", 0.1325, 0.7585, 0.4484], ["O", 0.0807, 0.694, 0.7318]]}, "structure_after_r2scan": {"lattice_angstrom": [[11.083, -0.037, -0.014], [-0.037, 12.035, 0.217], [-0.014, 0.217, 11.642]], "sites_fractional": [["O", 0.4464, 0.1814, 0.3154], ["O", 0.9582, 0.386, 0.0803], ["O", 0.5612, 0.5474, 0.9575], ["O", 0.703, 0.1929, 0.412], ["O", 0.6745, 0.6187, 0.2809], ["O", 0.8226, 0.2123, 0.1887], ["O", 0.4455, 0.3537, 0.0317], ["O", 0.7705, 0.4382, 0.9382], ["Ti", 0.4461, 0.6512, 0.0431], ["O", 0.4141, 0.1676, 0.8611], ["Ti", 0.1617, 0.7661, 0.6022], ["O", 0.954, 0.9903, 0.443], ["O", 0.089, 0.2065, 0.2338], ["Ti", 0.0656, 0.0826, 0.3446], ["Ti", 0.4587, 0.2708, 0.1701], ["O", 0.7884, 0.8072, 0.1966], ["Ta", 0.9092, 0.9077, 0.5706], ["O", 0.5324, 0.3326, 0.4787], ["O", 0.191, 0.3496, 0.6389], ["O", 0.3141, 0.4371, 0.4659], ["Ta", 0.0776, 0.2721, 0.0897], ["Ta", 0.1612, 0.2044, 0.5943], ["Ti", 0.8268, 0.9113, 0.8651], ["O", 0.8527, 0.5636, 0.168], ["O", 0.8823, 0.9713, 0.718], ["O", 0.6805, 0.5774, 0.7533], ["Ta", 0.0975, 0.6932, 0.3097], ["O", 0.2138, 0.0302, 0.3632], ["O", 0.7247, 0.9192, 0.5471], ["O", 0.8566, 0.2855, 0.7963], ["Ta", 0.3141, 0.0906, 0.989], ["O", 0.1932, 0.3877, 0.0862], ["O", 0.5354, 0.1606, 0.6461], ["O", 0.8343, 0.7551, 0.802], ["O", 0.9481, 0.6235, 0.3688], ["O", 0.2814, 0.5818, 0.0104], ["Ta", 0.7744, 0.4165, 0.7635], ["O", 0.8978, 0.7476, 0.5733], ["O", 0.2294, 0.763, 0.881], ["Ta", 0.5964, 0.6238, 0.6053], ["O", 0.5357, 0.7442, 0.5042], ["O", 0.3106, 0.7996, 0.6648], ["O", 0.8067, 0.4075, 0.3525], ["Ti", 0.8914, 0.5158, 0.0286], ["Ti", 0.3821, 0.0489, 0.3733], ["Ta", 0.2845, 0.4909, 0.6147], ["Ta", 0.6565, 0.7003, 0.8772], ["O", 0.6665, 0.2402, 0.0012], ["O", 0.1709, 0.5598, 0.2538], ["O", 0.0401, 0.1575, 0.7039], ["Ti", 0.8827, 0.1411, 0.747], ["O", 0.4977, 0.9352, 0.7217], ["Ti", 0.7995, 0.5578, 0.3627], ["Ti", 0.3869, 0.3158, 0.4097], ["O", 0.02, 0.7748, 0.1915], ["O", 0.2426, 0.9766, 0.0833], ["O", 0.7846, 0.1561, 0.6272], ["O", 0.4668, 0.9837, 0.4968], ["O", 0.619, 0.7584, 0.6968], ["O", 0.1949, 0.6058, 0.5663], ["O", 0.9991, 0.0018, 0.222], ["O", 0.4233, 0.954, 0.2681], ["Ti", 0.7379, 0.2877, 0.29], ["Ta", 0.9153, 0.8976, 0.1397], ["O", 0.3407, 0.9733, 0.8666], ["O", 0.9026, 0.5142, 0.7227], ["O", 0.1917, 0.1916, 0.9893], ["O", 0.3044, 0.2074, 0.486], ["O", 0.962, 0.1827, 0.0025], ["Ta", 0.4189, 0.0793, 0.7355], ["O", 0.4523, 0.5409, 0.6272], ["O", 0.6002, 0.7218, 0.0538], ["O", 0.804, 0.0706, 0.8811], ["O", 0.3897, 0.7922, 0.0671], ["O", 0.7841, 0.0078, 0.1024], ["O", 0.2446, 0.7729, 0.2604], ["O", 0.9392, 0.8866, 0.9792], ["Ti", 0.9172, 0.6669, 0.7087], ["O", 0.4239, 0.1368, 0.0958], ["O", 0.0641, 0.186, 0.467], ["Ta", 0.5939, 0.3885, 0.9594], ["O", 0.5981, 0.3689, 0.8057], ["Ti", 0.2794, 0.4924, 0.1643], ["O", 0.0267, 0.5763, 0.9495], ["O", 0.2469, 0.5198, 0.781], ["O", 0.3547, 0.3648, 0.2498], ["O", 0.4265, 0.5704, 0.1722], ["O", 0.7831, 0.6454, 0.9812], ["Ti", 0.3229, 0.8723, 0.1749], ["Ta", 0.5676, 0.8787, 0.5781], ["Ti", 0.3619, 0.8264, 0.8139], ["Ta", 0.8012, 0.15, 0.0379], ["O", 0.0736, 0.8896, 0.6246], ["Ta", 0.6528, 0.2418, 0.5559], ["O", 0.7164, 0.579, 0.5075], ["O", 0.2696, 0.0937, 0.6674], ["O", 0.4739, 0.7233, 0.8653], ["O", 0.6068, 0.3293, 0.2035], ["O", 0.7252, 0.3707, 0.6153], ["Ta", 0.1752, 0.6138, 0.8831], ["O", 0.6791, 0.8597, 0.8985], ["Ti", 0.7293, 0.678, 0.1453], ["O", 0.1234, 0.7703, 0.4465], ["O", 0.0774, 0.6859, 0.7357]]}, "run_times": ["r²SCAN and HSE06 on the channel in our DFT code, 2 runs (3 to 12 atoms): 8 to 30 s each on 16 vCPUs (AMD EPYC, Intel Xeon).", "melt, quench and vibrations of the glass with PET-MAD, 6 runs (104 atoms): 1,567 to 2,513 s each on 4 vCPUs (AMD EPYC).", "r²SCAN relaxation of the glass in our DFT code, 6 runs (104 atoms): 155 to 322 s each on 16 vCPUs (AMD EPYC, Intel Xeon).", "levels of the glass in our DFT code, once with HSE06 and twice with dielectric-dependent PBE0, 6 runs (104 atoms): 269 to 443 s each on 16 vCPUs (AMD EPYC, Intel Xeon).", "melt and quench of the film with PET-MAD, 16 runs (129 atoms): 1,943 to 2,705 s each on 4 vCPUs (AMD EPYC).", "relaxation of the sheet on the film with PET-MAD and D3, 16 runs (165 atoms): 451 to 727 s each on 4 vCPUs (AMD EPYC).", "r²SCAN+rVV10 relaxation of the stack in our DFT code, 16 runs (165 atoms): 68 to 344 s each on 16 vCPUs (AMD EPYC, Intel Xeon)."]}